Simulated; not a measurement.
{"formula": "YPd3Ga4", "space_group": "P4/mmm", "property": "electric field gradients and quadrupole couplings", "method": {"name": "r²SCAN", "program": "our DFT code", "known_error": "In our tests on 74 crystals, 83 quadrupole couplings of various elements lay typically 10% from the measured ones, and within 25% four times in five, though small ones can be far off."}, "notes": ["The gradients are for atoms at rest. Vzz is the tensor's principal value of largest size. A coupling is the size of eQVzz/h, for the isotope's tabulated quadrupole moment Q (Stone, IAEA, INDC(NDS)-0833, 2021). A site's number counts its element's sites in the structure's order."], "caution": "Some of these results are doubtful; see the notes after them.", "values": {"sites": {"Y": {"Vzz_1e21_V_per_m2": 7.42, "asymmetry": 0.0}, "Pd1": {"Vzz_1e21_V_per_m2": 2.0, "asymmetry": 0.0, "isotope": "105Pd", "quadrupole_coupling_size_MHz": 31.9, "highest_NQR_line_MHz": 9.58}, "Pd2": {"Vzz_1e21_V_per_m2": -3.85, "asymmetry": 0.0, "isotope": "105Pd", "quadrupole_coupling_size_MHz": 61.4, "highest_NQR_line_MHz": 18.4}, "Ga": {"Vzz_1e21_V_per_m2": -1.45, "asymmetry": 0.16, "Vzz_axis": "along c", "isotope": "69Ga", "quadrupole_coupling_size_MHz": 6.01, "highest_NQR_line_MHz": 3.02}}}, "structure": {"cell": {"a": 4.137, "c": 8.469}, "sites": [["Y", "1a", 0, 0, 0], ["Pd", "1b", 0, 0, 0.5], ["Pd", "2h", 0.5, 0.5, 0.1551], ["Ga", "4i", 0, 0.5, 0.3232]], "relaxed_in": "r²SCAN", "starting_structure": "a guess, made by putting other elements into a known structure and scaling its cell"}, "ground_state": {"method": "r²SCAN", "program": "our DFT code", "energy_above_hull_meV_per_atom": 125, "magnetic_order": "none"}, "notes_on_the_results": {"notes": ["By Löwdin's projections, Ga's p orbital along the axis of Vzz holds 0.77 electrons, and the two across it 0.68 each on average. These counts move charge from anions to cations, so they compare only between sites with like neighbours, and to about 0.03 electron. In our tests an imbalance of under 0.2 electron followed the gradient poorly.", "The gradient at Pd1 and Pd2 is what is left of large parts that cancel. In our repeats of gradients over 0.3 × 10²¹ V/m² that passed our other checks, our DFT code's and VASP's sizes differed by over a quarter at 3 of 36 sites of Pd and 12 of 55 of Pt.", "At Y, Pd1 and Pd2, a coarser mesh of k-points may change the gradient by up to a quarter, or by 0.04 × 10²¹ V/m² where it is small."]}, "run_times": {"this_property": ["Our DFT code, r²SCAN single point with electric field gradients (8 atoms, 2,700 k-points): 12 s on 16 vCPUs (AMD EPYC).", "Our DFT code, r²SCAN single point with electric field gradients (8 atoms, 1,210 k-points): 20 s on 4 vCPUs (AMD EPYC).", "Our DFT code, r²SCAN single point (8 atoms, 576 k-points): 21 s on 4 vCPUs (AMD EPYC).", "Together these used 5.9 vCPU-minutes."]}}